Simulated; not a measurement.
{"formula": "Cs6Te2Se", "space_group": "Immm", "property": "refractive index and optical absorption", "method": {"name": "r²SCAN+rVV10 by independent particles, moved to HSE06's gap, without excitons, local fields, phonons or spin–orbit coupling", "program": "dft", "known_error": "In our tests on 54 crystals with direct gaps over 1.2 eV, it missed the refractive index measured below the gap by 3% on average, while Abbe numbers were about a quarter too high, and absorption near the edge was often only half the measured."}, "notes": ["If p, d or f levels of Te form a band edge, spin–orbit coupling mixes them, which can brighten a weak or forbidden transition, though not one that parity forbids.", "The onsets share the error of HSE06's gap. In our tests on 150 semiconductors to which it gave 1 to 4 eV, HSE06 missed the measured gap by 0.3 eV on average, and was up to about 1 eV too narrow in ionic ones.", "The remaining notes are on the crystal's structure and ground state.", "The gap in r²SCAN+rVV10 is typically 20 to 30% too narrow, by our tests.", "With spin–orbit coupling a gap in r²SCAN+rVV10 is usually too narrow, so it needn't be nearer the real one than the gap without."], "caution": "Some of these results are doubtful; see the notes after them.", "structure": {"cell": {"a": 6.133, "b": 8.719, "c": 18.391}, "sites": [["Cs", "4g", 0, 0.2657, 0], ["Cs", "8l", 0, 0.2417, 0.3389], ["Te", "4i", 0, 0, 0.1648], ["Se", "2c", 0.5, 0.5, 0]], "relaxed_in": "r²SCAN+rVV10", "starting_structure": "a calculated one from the Alexandria database"}, "values": {"refractive_index_at_long_wavelengths": 1.9, "electronic_permittivity": 3.63, "refractive_index_at_589_nm": 2.02, "birefringence_at_long_wavelengths": 0.003, "birefringence_at_589_nm": 0.003, "abbe_number": null, "onset_of_direct_absorption_at_1_per_μm_eV": 3.13, "onset_above_band_gap_eV": 0.49, "onset_of_direct_absorption_at_10_per_μm_eV": 3.46, "direct_absorption_at_589_nm_per_μm": 0, "efficiency_of_an_ideal_solar_cell_0.5_μm_thick_by_direct_absorption_percent": 2.9}, "ground_state": {"method": "r²SCAN+rVV10", "program": "dft", "energy_above_hull_meV_per_atom": 23, "magnetic_order": "none"}, "notes_on_the_results": {"notes": ["Every transition is moved up by 0.55 eV, which makes the least direct gap 2.74 eV, as in HSE06. The band gap in HSE06 is 2.64 eV, and without phonons nothing is absorbed between the two.", "The transition across r²SCAN+rVV10's least direct gap, at Γ, is weak: its Kane energy 2|p|²/m is 0.04 eV, as a mean over polarisations (0.12 along a, 0.00 along b and 0.00 along c). That is summed over the 2 transitions within about 0.03 eV of the lowest. The first transition at that point whose mean Kane energy is 1 eV or more lies 0.39 eV higher.", "Direct absorption that is under 1 per μm, but can still matter in a thick piece, begins at the least direct gap of 2.74 eV.", "The polarisations' onsets lie close together: their spread, from where one reaches 1 per μm to where all do, is 0.01 eV.", "Up to 10 eV, the mean ε₂, smoothed by 0.1 eV, has peaks of 6.0 at 3.9 eV, 6.2 at 5.1 eV and 4.4 at 7.1 eV.", "The mean index rises by 0.1113 from 656 to 486 nm, for an Abbe number of 9.2, which doesn't count, since the crystal absorbs at or near those wavelengths.", "Sunlight (AM1.5G) offers 4.6 mA/cm² above the band gap of 2.64 eV, of which a film 500 nm thick on a mirror, with no reflection at its front, absorbs 1.4 by direct transitions. With only the radiative loss of a perfect absorber with that gap, a film's efficiency would be 2.9%.", "Spin–orbit coupling, which is left out, narrows the least direct gap by 0.15 eV, and may move the onsets by as much."]}, "run_times": {"this_property": ["HSE06 single point with band energies (9 atoms, 32 k-points, bands at 6 k-points): 28 s on 32 vCPUs (Intel Xeon).", "r²SCAN+rVV10 single point with independent-particle optics (9 atoms, 48 k-points, 130 bands, k·p interpolation between the k-points): 2.2 min on 4 vCPUs (Intel Xeon).", "r²SCAN+rVV10 single point with independent-particle optics (9 atoms, 48 k-points, 1 k-point for the optics, 24 empty bands): 68 s on 4 vCPUs (Intel Xeon).", "Together these used 28 vCPU-minutes."]}}